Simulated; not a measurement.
{"formula": "Hf3Ru2Zn", "space_group": "P4/mmm", "property": "optical response and colour of a metal", "method": {"name": "r²SCAN", "program": "dft", "known_error": "In our tests on 21 metals, its reflectance near 633 nm missed the measured one by 4 percentage points in the median, but by 19 to 28 in copper, TiN and AuAl₂, and in an earlier test by 38 in VN."}, "notes": ["The spectrum is that of independent particles, without local fields or spin–orbit coupling. The free electrons' damping isn't calculated, but taken as 0.1 eV. The transitions between bands are smeared by 0.1 eV, and their lifetimes, which would smooth peaks and dips, are left out.", "A reflectance is a flat surface's at normal incidence, and the colour is that of its mirror reflection in daylight. They and ε are means over polarisations. The film is free-standing and has that mean ε, and the sunlight is AM1.5G. The sphere is far smaller than the wavelength, and a value for a range is a mean over photon energy.", "The lowest plasmon is taken as the first energy at which ε₁ rises through zero with an ε₂ under 2, or under 5 if that zero is sharp. The strongest peak of energy loss can lie far higher. Over 8 eV ε₁ often grazes zero, so the plasmon can be many eV wide, and another zero could have counted. Its energy hasn't been tested against measurement."], "values": {"unscreened_plasma_energy_of_free_electrons_eV": 2.34, "least_unscreened_plasma_energy_over_polarisations_eV": 2.24, "polarisation_of_plasmon_and_onset": "none, as they are those of the mean ε", "lowest_plasmon_eV": 15.58, "interband_onset_eV": null, "reflectance_percent": {"450 nm": 49, "550 nm": 53, "633 nm": 57, "650 nm": 58}, "permittivity_at_633_nm": {"ε1": 1.3, "ε2": 26}, "interband_ε2": {"0.5 eV": 45, "0.75 eV": 35, "1 eV": 30, "1.25 eV": 26, "1.5 eV": 31, "2 eV": 25, "3 eV": 15, "5 eV": 13}, "colour_CIELAB": {"L*": 78, "a*": 1, "b*": 4, "C*": 4}, "sunlight_absorbed_by_an_opaque_piece_percent": 45, "daylight_through_a_10_nm_film_percent": 20, "width_of_hyperbolic_range_eV": 0.0, "absorption_of_a_small_sphere_in_water_um2_per_um3": {"400 to 700 nm": 13, "700 to 1350 nm": 3.3}, "mean_interband_ε2_from_800_to_2500_nm": 32}, "structure": {"cell": {"a": 3.241, "c": 9.787}, "sites": [["Hf", "1a", 0, 0, 0], ["Hf", "2g", 0, 0, 0.3283], ["Ru", "2h", 0.5, 0.5, 0.1661], ["Zn", "1d", 0.5, 0.5, 0.5]], "relaxed_in": "r²SCAN", "starting_structure": "a calculated one, made by putting other elements into a structure from the Materials Project or the Crystallography Open Database and relaxing it with the learned potential PET-OMat"}, "ground_state": {"method": "r²SCAN", "program": "dft", "energy_above_hull_meV_per_atom": 13, "magnetic_order": "none"}, "notes_on_the_results": {"notes": ["The free electrons' plasma energy is 2.34 eV (2.4 across c and 2.2 along c). The mean ε₁ first rises through zero at 0.38 eV, but with an ε₂ of 65 that is too damped to count as a plasmon. The lowest zero that is sharp, or has little loss, is the plasmon at 15.58 eV.", "Up to 8 eV, the mean ε₂ of the transitions between bands has local peaks of 39 at 1.6 eV and 17 at 4.3 eV. It is already over 1 at 0.3 eV, the lowest energy that is looked at, so no onset is given. A clear window, in which it stays under 1 just above the plasmon, is looked for only where the plasmon lies under 5 eV.", "The absorption of a small sphere of it in water has no strong, clear peak between 0.5 and 5 eV, but rises to 41 μm² per μm³ by 5 eV. The sphere's plasmon needs ε₁ near −3.5 and a small ε₂.", "From 4.28 eV to 4.68 eV, ε₁ is negative for one polarisation and positive for another, and that is the widest of several such stretches. But to count as hyperbolic it has to be larger in size than ε₂ in both, and no such range is 0.05 eV wide. Within that stretch it comes nearest at 4.41 eV, where ε is 1.5 + 17i across c and −1.5 + 16i along c."]}, "run_times": {"this_property": ["r²SCAN single point with independent-particle optics (6 atoms, 588 k-points, 147-point k-mesh for the optics, 118 bands, k·p interpolation between the k-points): 61 s on 4 vCPUs (AMD EPYC)."]}}